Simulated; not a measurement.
{"formula": "Sr2Ag3In4Ga", "space_group": "P-4m2", "property": "optical response and colour of a metal", "method": {"name": "r²SCAN", "program": "dft", "known_error": "In our tests on 21 metals, its reflectance near 633 nm missed the measured one by 4 percentage points in the median, but by 19 to 28 in copper, TiN and AuAl₂, and in an earlier test by 38 in VN."}, "notes": ["The spectrum is that of independent particles, without local fields or spin–orbit coupling. The free electrons' damping isn't calculated, but taken as 0.1 eV. The transitions between bands are smeared by 0.1 eV, and their lifetimes, which would smooth peaks and dips, are left out.", "A reflectance is a flat surface's at normal incidence, and the colour is that of its mirror reflection in daylight. They and ε are means over polarisations. The film is free-standing and has that mean ε, and the sunlight is AM1.5G. The sphere is far smaller than the wavelength, and a value for a range is a mean over photon energy. The dip is the lowest clear local minimum from 390 to 750 nm, and its place is only rough.", "r²SCAN puts the filled d bands of Ag too high, so any transitions from them begin too low, in a true metal by some tenths of an eV.", "The lowest plasmon is taken as the first energy at which ε₁ rises through zero with an ε₂ under 2, or under 5 if that zero is sharp. The strongest peak of energy loss can lie far higher. Over 8 eV ε₁ often grazes zero, so the plasmon can be many eV wide, and another zero could have counted. Its energy hasn't been tested against measurement."], "structure": {"cell": {"a": 4.607, "c": 11.875}, "sites": [["Sr", "2g", 0, 0.5, 0.2461], ["Ag", "1a", 0, 0, 0], ["Ag", "2g", 0, 0.5, 0.6392], ["In", "1c", 0.5, 0.5, 0.5], ["In", "1d", 0, 0, 0.5], ["In", "2g", 0, 0.5, 0.8687], ["Ga", "1b", 0.5, 0.5, 0]], "relaxed_in": "r²SCAN", "starting_structure": "a calculated one from the Alexandria database"}, "values": {"unscreened_plasma_energy_of_free_electrons_eV": 5.19, "least_unscreened_plasma_energy_over_polarisations_eV": 4.06, "polarisation_of_plasmon_and_onset": "across c", "lowest_plasmon_eV": 10.73, "interband_onset_eV": null, "reflectance_percent": {"450 nm": 51, "550 nm": 62, "633 nm": 67, "650 nm": 68}, "permittivity_at_633_nm": {"ε1": -13, "ε2": 14}, "dip_in_reflectance": {"wavelength_nm": 440, "reflectance_percent": 51}, "interband_ε2": {"0.5 eV": 96, "0.75 eV": 43, "1 eV": 21, "1.25 eV": 20, "1.5 eV": 21, "2 eV": 13, "3 eV": 10, "5 eV": 3.7}, "plasmonic_quality_−ε1/ε2_at_633_nm": 0.92, "colour_CIELAB": {"L*": 83, "a*": 1, "b*": 10, "C*": 10}, "sunlight_absorbed_by_an_opaque_piece_percent": 32, "daylight_through_a_10_nm_film_percent": 35, "width_of_hyperbolic_range_eV": 0.0, "absorption_of_a_small_sphere_in_water_um2_per_um3": {"400 to 700 nm": 23, "700 to 1350 nm": 5.0}, "mean_interband_ε2_from_800_to_2500_nm": 35}, "ground_state": {"method": "r²SCAN", "program": "dft", "energy_above_hull_meV_per_atom": 36, "magnetic_order": "none"}, "notes_on_the_results": {"notes": ["The free electrons' plasma energy is 5.19 eV (5.7 across c and 4.1 along c). The plasmon is given for light polarised across c, where the crystal conducts best. With the transitions between bands, the lowest plasmon lies at 10.73 eV, where that polarisation's ε₁ rises through zero and ε₂, with the free electrons' part, is 0.67.", "For light polarised across c, the ε₂ of the transitions between bands is already over 1 at 0.3 eV, the lowest energy that is looked at, so no onset is given. A clear window, in which it stays under 1 just above the plasmon, is looked for only where the plasmon lies under 5 eV.", "At 633 nm, by axis, ε is −17 + 17i across c and −4.5 + 7.6i along c. Depending on the polarisation, it reflects 74% across c and 54% along c, a contrast of 20 points.", "The absorption of a small sphere of it in water has no strong, clear peak between 0.5 and 5 eV, but rises to 133 μm² per μm³ by 5 eV. The sphere's plasmon needs ε₁ near −3.5 and a small ε₂.", "From 2.44 eV to 2.94 eV, ε₁ is negative for one polarisation and positive for another, and that is the widest of several such stretches. But to count as hyperbolic it has to be larger in size than ε₂ in both, and no such range is 0.05 eV wide. Within that stretch it comes nearest at 2.68 eV, where ε is −5.8 + 8.6i across c and 2.4 + 9.8i along c."]}, "run_times": {"this_property": ["r²SCAN single point with independent-particle optics (10 atoms, 256 k-points, 128-point k-mesh for the optics, 154 bands, k·p interpolation between the k-points): 2.3 min on 4 vCPUs (AMD EPYC)."]}}